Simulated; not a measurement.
{"formula": "LiBr", "space_group": "Fm-3m", "property": "relaxed structure and ground state", "method": {"name": "RPBE", "program": "dft", "in_general": "The crystal is relaxed with density functional theory in a plane-wave PAW code, using RPBE, a GGA functional, with spin. DFT starts from a learned potential's guess (PET-MAD or PET-OMat) where that lies near the starting structure, and from the starting structure too where the guess goes far. A few collinear magnetic orders are tried wherever a moment survives, and the relaxation keeps the starting symmetry unless such an order lowers it. All this is at 0 K, for perfectly ordered crystals, without zero-point energy, spin–orbit coupling, a Hubbard U or long-range dispersion forces."}, "values": {"volume_Å3_per_atom": 22.25, "density_g_per_cm3": 3.24, "formation_energy_eV_per_atom": -1.493, "band_gap_eV": 4.89, "least_direct_gap_eV": 4.89, "magnetic_order": "none"}, "structure": {"cell": {"a": 5.625}, "sites": [["Li", "4a", 0, 0, 0], ["Br", "4b", 0.5, 0.5, 0.5]], "relaxed_in": "RPBE", "starting_structure": "a measured one from the Crystallography Open Database", "before_relaxation": {"space_group": "Fm-3m", "cell": {"a": 5.501}, "sites": [["Li", "4a", 0, 0, 0], ["Br", "4b", 0.5, 0.5, 0.5]]}}, "measured": ["Measured at an unlisted temperature: a = 5.501 Å (Wyckoff, Crystal Structures, volume 1, 1963; COD 9008664). The relaxed volume is 6.9% larger."], "notes_on_the_results": {"notes": ["Relaxed LiBr: space group Fm-3m, 2 atoms in the primitive cell, 22.25 Å³ per atom, 3.24 g/cm³", "Neighbours: Li has 6 Br at 2.81 Å [LiBr₆ octahedron]. Br has 6 Li at 2.81 Å. The shortest Li–Li distance is 3.98 Å.", "Formation energy: −1.493 eV per atom, from bcc Li (space group Im-3m) and solid Br₂ (space group Cmce).", "Magnetism: no moments survive from a start with parallel spins.", "Band gap (RPBE): 4.89 eV, direct, at Γ. The valence bands are as high at a point near k = (0.12, 0.12, 0), to within 0.01 eV. Here k is in the reciprocal axes of the conventional cell."]}, "run_times": {"this_calculation": ["RPBE single point, 2 runs (2 atoms): 1 s (6×6×6 k-mesh, spin-polarised) and 1 s (1,024 k-points) on 4 vCPUs (Intel Xeon).", "RPBE relaxation (2 atoms, 6×6×6 k-mesh, 4 steps): 3 s on 4 vCPUs (Intel Xeon).", "RPBE single point with band energies, 2 runs (2 atoms, 6×6×6 k-mesh): 1 s (bands at 69 k-points) and 1 s (bands at 9 k-points) on 4 vCPUs (Intel Xeon).", "Together these used 28 vCPU-seconds."]}}